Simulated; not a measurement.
{"formula": "NaBa3PaO6", "space_group": "R-3c", "property": "lattice thermal conductivity", "of": {"temperature_K": 600}, "method": {"name": "the phonons' Boltzmann equation with three-phonon, four-phonon and isotope scattering, and wave-like tunnelling between branches, on forces from r²SCAN", "program": "The DFT code, phono3py 4.13 and FourPhonon 1.3, with our own scripts for the force constants", "known_error": "In our tests near 300 K, some in PBEsol, crystals that were too anharmonic for this method or had imaginary modes came out at 0.3 to 4 times the measured value."}, "notes": ["The crystal is taken as perfectly ordered, and any mixing of its elements on one kind of site, as in a solid solution, would usually lower the conductivity, and greatly if their masses differ widely.", "Pa is taken as one isotope, and the defects that radioactive decay leaves in a real crystal, which lower its conductivity, are left out.", "Wavevectors q are in the reciprocal axes of the conventional cell.", "The vibrations are calculated without spin–orbit coupling, which can shift them with such heavy atoms.", "The remaining notes are on the crystal's structure and ground state.", "Few compounds of Pa have been made, so a missing competing phase is likelier than usual.", "Where empty 5f levels set the gap, that in r²SCAN can be far narrower than a hybrid functional's, and we haven't tested it against measurement.", "With spin–orbit coupling a gap in r²SCAN is usually too narrow, so it needn't be nearer the real one than the gap without."], "caution": "Some of these results are doubtful; see the notes after them.", "values": {"conductivity_W_per_m_K": null}, "structure": {"cell": {"a": 10.667, "c": 12.235}, "sites": [["Na", "6a", 0, 0, 0.25], ["Ba", "18e", 0.3436, 0, 0.25], ["Pa", "6b", 0, 0, 0], ["O", "36f", 0.029, 0.1805, 0.3971]], "relaxed_in": "r²SCAN", "starting_structure": "a guess, made by putting other elements into another crystal's structure, and relaxing or resizing it with learned potentials"}, "ground_state": {"method": "r²SCAN", "program": "dft", "energy_above_hull_meV_per_atom": 0, "magnetic_order": "none"}, "notes_on_the_results": {"notes": ["The conductivity isn't settled, since at 600 K the calculated widths of its phonons are on average 12.0% of their frequencies, and we trust this perturbation theory only up to 8%. Without four-phonon scattering, whose calculated rates are unsure once they are so high, the mean width would be 7.9%. The fitted force constants give no imaginary phonon.", "The solution itself came to 1.32 W/(m K), as a mean over directions. That and the figures below may be far off, and count as no values. In our tests, crystals that were too anharmonic mostly came out at 0.4 to 0.9 times their measured conductivities, but CuI at 4 times. The force constants were fitted to the forces in 64 randomly displaced supercells, with Born charges found by perturbation theory with r²SCAN.", "By direction, the solution came to 1.26 W/(m K) in the plane of a and b, and 1.45 along c.", "The heat capacity is 2.19 MJ/(m³ K). In displacements as large as classical thermal motion's, the cubic forces are 23% of the harmonic ones. The strongest bonds set that figure, which says little of a loosely held atom. Over all the modes, most of which carry little heat, the phonons' widths are on average 12.0% of their frequencies, and would be 7.9% without four-phonon scattering. Four-phonon collisions make 19% of the scattering of those that carry the heat.", "Half of the heat is carried by phonons below 41 cm⁻¹, and nine tenths below 396, in a spectrum that reaches 659 and whose widest gap runs from 580 to 649. Half is carried by free paths of over 11 nm, in modes that hold 0.78% of the heat capacity. Half is carried by phonons that are faster than 2.2 km/s, and half by those that live longer than 3.9 ps. These medians follow whichever modes still carry the heat, so more scattering can raise them.", "By frequency, in steps of 50 cm⁻¹ from zero, the shares of the heat are 59, 19, 5, 1, 1, 2, 2, 2, 3 and 4%, with 3% above 500. By branch, counted from the lowest at each wavevector, the first 6 carry 19, 29, 23, 2, 1 and 1%, and the other 60 together 26%.", "These are the 8 modes with the largest shares of the heat on this mesh of 375 wavevectors, each with its number of equivalent wavevectors, its frequency, speed and lifetime, and their joint share: branch 3 at q = (1/5, 0, 0), ×6, 31 cm⁻¹, 4.1 km/s, 11 ps, 6.8%; branch 2 at q = (1/5, 0, 0), ×6, 16 cm⁻¹, 2.2 km/s, 26 ps, 4.7%; branch 2 at q = (1/5, 0, 1/5), ×6, 23 cm⁻¹, 2.5 km/s, 18 ps, 3.5%; branch 2 at q = (0, 1/5, 1/5), ×6, 22 cm⁻¹, 2.4 km/s, 19 ps, 3.4%; branch 3 at q = (1/5, 0, 1/5), ×6, 38 cm⁻¹, 3.9 km/s, 5.9 ps, 2.8%; branch 3 at q = (0, 1/5, 1/5), ×6, 38 cm⁻¹, 3.9 km/s, 5.6 ps, 2.6%; branch 3 at q = (0, 0, 1/5), ×2, 25 cm⁻¹, 4.5 km/s, 12 ps, 2.4%; branch 1 at q = (1/5, 0, 0), ×6, 16 cm⁻¹, 2.1 km/s, 13 ps, 2.2%. The modes nearest Γ also stand for the longer waves that the mesh misses, so their shares, and those of the lowest frequencies, depend on the mesh. The four-phonon rates are sampled at random, so the lifetime and share of a mode that is scattered mostly that way can be far off.", "It would be 16% higher without four-phonon scattering, the same with one isotope of each element, and the same by relaxation times. Tunnelling between modes gives 35% of it, or 0.47 W/(m K), which is left out of the shares of the heat above. Our own correction for the longest sound waves, which phono3py's mesh samples poorly, gives 9% of the conductivity. In grains of 100 nm, whose walls scatter every phonon, it is 1.19 W/(m K), or 90% as much. That includes 0.47 W/(m K) of tunnelling, which was calculated again with the walls' scattering added to the modes' widths. Of the heat in those grains, tunnelling aside, half is carried below 47 cm⁻¹ and nine tenths below 412, and the lowest three branches carry 65%. With tunnelling, the conductivity within such a grain is 1.13 W/(m K) along a, 1.13 along b and 1.32 along c. Tunnelling isn't calculated again for the mean values without four-phonon scattering and with one isotope of each element, but is held at 0.47 W/(m K).", "By the fitted force constants, the lowest optical mode at Γ is 71 cm⁻¹, moving the atoms mostly perpendicular to c, with 83% of its kinetic energy on Ba and 12% on Pa; and the lowest mode of the waves that double the cell, at q = (1/2, 0, 1/2), is 47 cm⁻¹, moving the atoms mostly perpendicular to c, with 58% of its kinetic energy on Ba, 26% on Pa and 13% on O. A mode can be low because its atoms are heavy, so these shares needn't show which atom is held most loosely.", "At 600 K its phonons are strongly damped. Heat then also shifts their frequencies, which is left out, and can change the value by a third or more.", "A separate calculation of its harmonic spectrum, by frozen waves, found no imaginary mode at its own wavevectors."]}, "run_times": {"this_property": ["Drawing of randomly displaced supercells: 3 s on 4 vCPUs (Intel Xeon).", "r²SCAN single point, 68 runs: from 9 s (66 atoms, 4 k-points) to 72 s (110 atoms, 2×2×2 k-mesh) on 16 vCPUs, summing to 26 min.", "r²SCAN DFPT permittivity and Born charges with their ground state (22 atoms, 3×3×3 k-mesh, 4×4×4 k-mesh for the field's response in a reduced basis): 2.6 min on 16 vCPUs (Intel Xeon).", "phono3py and FourPhonon, phonon Boltzmann transport with three-phonon scattering and randomly sampled four-phonon processes, after a fit of force constants to given forces (22 atoms, 375 three-phonon q-points): 6.9 min on 16 vCPUs (Intel Xeon).", "Together these used 9.5 vCPU-hours."]}}